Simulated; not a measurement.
{"series": "XPS lines: F on the dangling bonds in a stack of SiO₂ on relaxed Si₀.₂₅Ge₀.₇₅(001)", "what_changes": "the site. The atom with the hole differs too, as each member says", "about": "These values are gathered from the members' own records, and the series may have further members that aren't given here. A pair of members is compared in the methods that have both. The methods disagree on it if two put it in opposite orders, each by more than any stated margin, and it's otherwise too close to tell if one is within that margin. Signs are counted likewise. A percentage is null where the mean size is within the margin. Agreement between methods doesn't show that they're right.", "quantities": [{"quantity": "the added atom's F 1s binding energy from the valence edge of Si₀.₂₅Ge₀.₇₅, in eV, with the defect in charge 0", "methods_and_checks": ["XPS binding energies by ΔSCF in VASP 6.6.1, with plane waves to 420 eV and PAW potentials, in the screened hybrid HSE06, the meta-GGA r²SCAN and the GGA PBEsol, each self-consistent. A binding energy is the total energy with one core electron taken from one atom, less the ground state's, with the atoms held. The valence electrons relax about the hole. The hole is spherical and has no spin, and the other core electrons are frozen, so there are no multiplets, spin–orbit splittings, satellites or widths. The structures were relaxed beforehand in our DFT code's HSE06. The runs have the one k-point (¼, ¼, ¼). The electron leaves the cell, and the hole's periodic images are removed by this study's own solution of Komsa and Pasquarello's model, with the layers' calculated optical permittivities. That leaves a lone hole at its nearest interface, with the thick layer on each side going on for ever, and with any layer of under 8.5 Å between them as it is. No layer has free carriers. The defect has the lowest form that a search found near its site, from starts that were built by rule or proposed by learned potentials. It's named as it was built, and its bonds show what it became. Only a few of the added and near atoms have a hole. Most near ones were picked for a bond to an added atom or for the largest change of their potential in our DFT code, so they aren't typical. Each charge has the spin that a search for lower electronic states found in our DFT code, and keeps it with the hole. Of the charges that stayed at the defect, those given are up to three that HSE06 has lowest as the Fermi level crosses the gap of Si₀.₂₅Ge₀.₇₅, with the one at its top, and the neutral one of a bare O vacancy. None under −4 was tried, and those over +4 only for some impurities and added protons. The defect's own images are removed by that model too, with static permittivities, and its cell is lined up with the clean stack at the far atoms. Each binding energy is calculated as a difference from the same line in a gas, and put on an absolute scale by the measured F 1s at 694.23 eV in HF (as given in Huang, J. Chem. Theory Comput., 20, 7990, 2024). A shift uses no measured value. The valence edge of Si₀.₂₅Ge₀.₇₅ is its bulk's, at the layer's middle in the clean stack, in each functional's own bands, and a crystal's includes spin–orbit coupling. Its distance from this cell's last filled level is our DFT code's, with r²SCAN's for PBEsol. A measurement from the Fermi level is higher by that level's height over the edge. Against measurements, this study's HSE06 values (r²SCAN's at metals) were off on average by 0.32 eV (28.4%) in 55 shifts of atoms at interfaces or defects (with the right sign in 50 of the 51 of 0.3 eV or more), 0.33 eV (12.1%) in 16 shifts between layers (with the right sign in 16 of the 16 of 0.3 eV or more) and 0.42 eV (42% of a typical shift of 1 eV) in 38 lines counted from another element's or from a metal's Fermi level. Our marks are 25% with nine right signs in ten for each of the first two groups, and 0.5 eV for the third. By those, the first misses. Without GeO₂'s values, whose miss led us to change Ge's PAW file, the first group was 0.29 eV (26.6%) off, and the first misses. 49 more measured values have no calculated one. A measured peak's assignment to a bonding is itself often inferred, and some were measured on another shell, as Ga's and Ge's 3d. As a test of the frozen core, HSE06's shifts between gas molecules were set against all-electron ΔSCF in PySCF: F 1s was, on average over 9 shifts, 0.05 eV (3%) off, mostly too large. Each value is one atom's, in one small model, and atoms of one bonding differ by a few tenths of an eV in a glass. The core is frozen but for the hole."], "members": [{"member": "a dangling bond on Ge, backed by two Ge and one Si, with F (built at H112), 0.2 Å into the amorphous SiO₂ from interface 2: F213, added, with bonds to one Ge", "HSE06": 683.96, "r²SCAN": 684.22, "PBEsol": 684.37}, {"member": "a dangling bond on Ge, backed by two Si and one Ge, with F (built at H107), 0.6 Å into the Si₀.₂₅Ge₀.₇₅ from interface 1: F213, added, with bonds to one Ge", "HSE06": 683.75, "r²SCAN": 684.04, "PBEsol": 684.19}], "agreement": {"margin": 0.1, "all methods": {"on_each_member's_sign": {"agree": 2, "disagree": 0}, "on_each_pair's_order": {"agree": 1, "disagree": 0}}, "r²SCAN against HSE06": {"on_each_member's_sign": {"agree": 2, "disagree": 0}, "on_each_pair's_order": {"agree": 1, "disagree": 0}, "mean_difference": 0.275, "mean_absolute_difference_as_percent_of_the_mean_size": 0.0, "mean_absolute_difference_in_changes_between_members_as_percent_of_their_mean_size": 14.3}, "PBEsol against HSE06": {"on_each_member's_sign": {"agree": 2, "disagree": 0}, "on_each_pair's_order": {"agree": 1, "disagree": 0}, "mean_difference": 0.425, "mean_absolute_difference_as_percent_of_the_mean_size": 0.1, "mean_absolute_difference_in_changes_between_members_as_percent_of_their_mean_size": 14.3}}}, {"quantity": "the change that the defect makes in an atom's Ge 2p binding energy, in eV, with the defect in charge 0", "methods_and_checks": ["XPS binding energies by ΔSCF in VASP 6.6.1, with plane waves to 420 eV and PAW potentials, in the screened hybrid HSE06, the meta-GGA r²SCAN and the GGA PBEsol, each self-consistent. A binding energy is the total energy with one core electron taken from one atom, less the ground state's, with the atoms held. The valence electrons relax about the hole. The hole is spherical and has no spin, and the other core electrons are frozen, so there are no multiplets, spin–orbit splittings, satellites or widths. The structures were relaxed beforehand in our DFT code's HSE06. The runs have the one k-point (¼, ¼, ¼). The electron leaves the cell, and the hole's periodic images are removed by this study's own solution of Komsa and Pasquarello's model, with the layers' calculated optical permittivities. That leaves a lone hole at its nearest interface, with the thick layer on each side going on for ever, and with any layer of under 8.5 Å between them as it is. No layer has free carriers. The defect has the lowest form that a search found near its site, from starts that were built by rule or proposed by learned potentials. It's named as it was built, and its bonds show what it became. Only a few of the added and near atoms have a hole. Most near ones were picked for a bond to an added atom or for the largest change of their potential in our DFT code, so they aren't typical. Each charge has the spin that a search for lower electronic states found in our DFT code, and keeps it with the hole. Of the charges that stayed at the defect, those given are up to three that HSE06 has lowest as the Fermi level crosses the gap of Si₀.₂₅Ge₀.₇₅, with the one at its top, and the neutral one of a bare O vacancy. None under −4 was tried, and those over +4 only for some impurities and added protons. The defect's own images are removed by that model too, with static permittivities, and its cell is lined up with the clean stack at the far atoms. Each binding energy is calculated as a difference from the same line in a gas. A shift uses no measured value. The valence edge of Si₀.₂₅Ge₀.₇₅ is its bulk's, at the layer's middle in the clean stack, in each functional's own bands, and a crystal's includes spin–orbit coupling. Its distance from this cell's last filled level is our DFT code's, with r²SCAN's for PBEsol. A measurement from the Fermi level is higher by that level's height over the edge. Against measurements, this study's HSE06 values (r²SCAN's at metals) were off on average by 0.32 eV (28.4%) in 55 shifts of atoms at interfaces or defects (with the right sign in 50 of the 51 of 0.3 eV or more), 0.33 eV (12.1%) in 16 shifts between layers (with the right sign in 16 of the 16 of 0.3 eV or more) and 0.42 eV (42% of a typical shift of 1 eV) in 38 lines counted from another element's or from a metal's Fermi level. Our marks are 25% with nine right signs in ten for each of the first two groups, and 0.5 eV for the third. By those, the first misses. Without GeO₂'s values, whose miss led us to change Ge's PAW file, the first group was 0.29 eV (26.6%) off, and the first misses. 49 more measured values have no calculated one. A measured peak's assignment to a bonding is itself often inferred, and some were measured on another shell, as Ga's and Ge's 3d. Of the shifts in the first two groups, Ge's 5 were 0.70 eV (39%) off, too small. As a test of the frozen core, HSE06's shifts between gas molecules were set against all-electron ΔSCF in PySCF: Ge 2p was, on average over 4 shifts, 0.04 eV (1%) too large. Each value is one atom's, in one small model, and atoms of one bonding differ by a few tenths of an eV in a glass. The core is frozen but for the hole."], "members": [{"member": "a dangling bond on Ge, backed by two Ge and one Si, with F (built at H112), 0.2 Å into the amorphous SiO₂ from interface 2: Ge5, bonded to the added F, with bonds to two Ge, one F and one Si", "HSE06": 0.65, "r²SCAN": 0.61, "PBEsol": 0.56}, {"member": "a dangling bond on Ge, backed by two Si and one Ge, with F (built at H107), 0.6 Å into the Si₀.₂₅Ge₀.₇₅ from interface 1: Ge100, bonded to the added F, with bonds to two Si, one F and one Ge", "HSE06": 0.63, "r²SCAN": 0.61, "PBEsol": 0.55}], "agreement": {"margin": 0.1, "all methods": {"on_each_member's_sign": {"agree": 2, "disagree": 0}, "on_each_pair's_order": {"agree": 0, "disagree": 0, "too_close_to_tell": 1}}, "r²SCAN against HSE06": {"on_each_member's_sign": {"agree": 2, "disagree": 0}, "on_each_pair's_order": {"agree": 0, "disagree": 0, "too_close_to_tell": 1}, "mean_difference": -0.03, "mean_absolute_difference_as_percent_of_the_mean_size": 4.7, "mean_absolute_difference_in_changes_between_members_as_percent_of_their_mean_size": null}, "PBEsol against HSE06": {"on_each_member's_sign": {"agree": 2, "disagree": 0}, "on_each_pair's_order": {"agree": 0, "disagree": 0, "too_close_to_tell": 1}, "mean_difference": -0.085, "mean_absolute_difference_as_percent_of_the_mean_size": 13.3, "mean_absolute_difference_in_changes_between_members_as_percent_of_their_mean_size": null}}}, {"quantity": "the change that the defect makes in an atom's O 1s binding energy, in eV, with the defect in charge 0", "methods_and_checks": ["XPS binding energies by ΔSCF in VASP 6.6.1, with plane waves to 420 eV and PAW potentials, in the screened hybrid HSE06, the meta-GGA r²SCAN and the GGA PBEsol, each self-consistent. A binding energy is the total energy with one core electron taken from one atom, less the ground state's, with the atoms held. The valence electrons relax about the hole. The hole is spherical and has no spin, and the other core electrons are frozen, so there are no multiplets, spin–orbit splittings, satellites or widths. The structures were relaxed beforehand in our DFT code's HSE06. The runs have the one k-point (¼, ¼, ¼). The electron leaves the cell, and the hole's periodic images are removed by this study's own solution of Komsa and Pasquarello's model, with the layers' calculated optical permittivities. That leaves a lone hole at its nearest interface, with the thick layer on each side going on for ever, and with any layer of under 8.5 Å between them as it is. No layer has free carriers. The defect has the lowest form that a search found near its site, from starts that were built by rule or proposed by learned potentials. It's named as it was built, and its bonds show what it became. Only a few of the added and near atoms have a hole. Most near ones were picked for a bond to an added atom or for the largest change of their potential in our DFT code, so they aren't typical. Each charge has the spin that a search for lower electronic states found in our DFT code, and keeps it with the hole. Of the charges that stayed at the defect, those given are up to three that HSE06 has lowest as the Fermi level crosses the gap of Si₀.₂₅Ge₀.₇₅, with the one at its top, and the neutral one of a bare O vacancy. None under −4 was tried, and those over +4 only for some impurities and added protons. The defect's own images are removed by that model too, with static permittivities, and its cell is lined up with the clean stack at the far atoms. Each binding energy is calculated as a difference from the same line in a gas, and put on an absolute scale by the measured O 1s at 539.9 eV in H₂O (as given in Huang, J. Chem. Theory Comput., 20, 7990, 2024). A shift uses no measured value. The valence edge of Si₀.₂₅Ge₀.₇₅ is its bulk's, at the layer's middle in the clean stack, in each functional's own bands, and a crystal's includes spin–orbit coupling. Its distance from this cell's last filled level is our DFT code's, with r²SCAN's for PBEsol. A measurement from the Fermi level is higher by that level's height over the edge. Against measurements, this study's HSE06 values (r²SCAN's at metals) were off on average by 0.32 eV (28.4%) in 55 shifts of atoms at interfaces or defects (with the right sign in 50 of the 51 of 0.3 eV or more), 0.33 eV (12.1%) in 16 shifts between layers (with the right sign in 16 of the 16 of 0.3 eV or more) and 0.42 eV (42% of a typical shift of 1 eV) in 38 lines counted from another element's or from a metal's Fermi level. Our marks are 25% with nine right signs in ten for each of the first two groups, and 0.5 eV for the third. By those, the first misses. Without GeO₂'s values, whose miss led us to change Ge's PAW file, the first group was 0.29 eV (26.6%) off, and the first misses. 49 more measured values have no calculated one. A measured peak's assignment to a bonding is itself often inferred, and some were measured on another shell, as Ga's and Ge's 3d. Of the shifts in the first two groups, O's 12 were 0.50 eV (32.1%) off. As a test of the frozen core, HSE06's shifts between gas molecules were set against all-electron ΔSCF in PySCF: O 1s was, on average over 15 shifts, 0.02 eV (1%) off. Each value is one atom's, in one small model, and atoms of one bonding differ by a few tenths of an eV in a glass. The core is frozen but for the hole."], "members": [{"member": "a dangling bond on Ge, backed by two Ge and one Si, with F (built at H112), 0.2 Å into the amorphous SiO₂ from interface 2: O161, 3.5 Å from the defect's centre, with bonds to two Si", "HSE06": -0.11, "r²SCAN": -0.1, "PBEsol": -0.1}, {"member": "a dangling bond on Ge, backed by two Si and one Ge, with F (built at H107), 0.6 Å into the Si₀.₂₅Ge₀.₇₅ from interface 1: O156, 3.3 Å from the defect's centre, with bonds to two Si", "HSE06": -0.22, "r²SCAN": -0.21, "PBEsol": -0.2}], "agreement": {"margin": 0.1, "all methods": {"on_each_member's_sign": {"agree": 1, "disagree": 0, "too_close_to_tell": 1}, "on_each_pair's_order": {"agree": 0, "disagree": 0, "too_close_to_tell": 1}}, "r²SCAN against HSE06": {"on_each_member's_sign": {"agree": 1, "disagree": 0, "too_close_to_tell": 1}, "on_each_pair's_order": {"agree": 1, "disagree": 0}, "mean_difference": 0.01, "mean_absolute_difference_as_percent_of_the_mean_size": 6.1, "mean_absolute_difference_in_changes_between_members_as_percent_of_their_mean_size": 0.0}, "PBEsol against HSE06": {"on_each_member's_sign": {"agree": 1, "disagree": 0, "too_close_to_tell": 1}, "on_each_pair's_order": {"agree": 0, "disagree": 0, "too_close_to_tell": 1}, "mean_difference": 0.015, "mean_absolute_difference_as_percent_of_the_mean_size": 9.1, "mean_absolute_difference_in_changes_between_members_as_percent_of_their_mean_size": 9.1}}}]}